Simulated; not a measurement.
{"what": "Modifying a surface, as before an etch: NH₂ replaced by Br, on β-Si₃N₄(0001) with 6.0 NH₂ and 6.0 NH per nm²", "coverage": "3 exchanges in the cell, which is 2.0 per nm², or 1 for each (1×1) cell of the unreconstructed face", "series": "The coverage changes, through 1, 3, 6 and 9 in the cell.", "method": "Plane-wave PAW DFT in our DFT code, with a smooth cutoff centred on 570 eV, a Γ-centred 2×2 mesh, a dipole correction, and Gaussian smearing of 0.02 eV, extrapolated to zero. Slabs and gases were relaxed in r²SCAN+rVV10. RPBE, rev-vdW-DF2 and HSE06 are single points on the r²SCAN+rVV10 structures and lattice, and of those only rev-vdW-DF2 has dispersion. The cell keeps the untreated lattice, so a modified layer can be strained. Energies have no zero-point, thermal or spin–orbit terms, and none is a barrier. Each slab's energy had a search for lower electronic states, spin-polarised ones included (a lighter one in HSE06). Each gas is the lowest of a few shapes, in each functional's own lowest spin, which needn't be the measured ground state.", "starting_surface": "H₄₅N₆₉Si₄₅, over 149.9 Å². The slab was cut from the bulk crystal, with five atomic planes. Its lowest layers are held at the bulk's places, and their cut bonds are capped with H. Its top was annealed with the learned potential PET-MAD-S 1.6, and r²SCAN+rVV10 then chose among several forms. The crystal's own narrow channels run straight through the slab, to its held back.", "search": "Basin hopping with short anneals, on the learned potentials PET-MAD-XS and PET-MAD-S (1.6), which have no spin, tried 5,840 structures, with the added atoms on the surface, in its bonds and beneath it. The lowest structures with other added elements were also tried here, first on a learned potential. The surface's own atoms could move, but none was added or lost beyond the exchange, which fixes only the net composition. A structure didn't count if a molecule had come off (but for a hydride that hydrogen bonds hold), if two like added atoms had bonded, if one lay among the held atoms, or if it stood over 6 Å above the starting top. DFT calculated 13 of them and relaxed 10, with PET-MAD-S choosing the optimiser's steps. The lowest in this cell needn't be the real surface's form, nor one that it can reach.", "known_errors": "This surface's values haven't been checked against measurements. On elemental metals, r²SCAN+rVV10 overbound 14 measured adatoms by a mean 12% of their bonds (0.41 eV), and RPBE erred by 5%. Against nine measured enthalpies of reactions among main-group gases, the bare electronic energies were off by a mean 2% (0.16 eV) in r²SCAN+rVV10, 8% in RPBE, 5% in rev-vdW-DF2 and 2% in HSE06. Against four of tungsten's fluorides, which also lack spin–orbit coupling, r²SCAN+rVV10 overbound by a mean 7% (0.9 eV). Removal energies haven't been checked against measurements, and aren't etch rates. They can jump by several eV between coverages, with how well the hole heals. Of about 1,600 whose remaining atoms another calculation also reached, a fifth were over 10% lower with the rest in its lowest known form. RPBE's removal energies can be far below the others'. In one test each on Si, TiN and HfO₂, relaxing the slabs in RPBE at its own volume raised them by 1, 5 and 19% (up to 0.65 eV), which closed under a fifth of that difference. A second search, twice as hard and from another seed, ended over 0.05 eV a cell above or below the first in 3 of 78 plain overlayers, and in 33 of 76 rebuilt layers. Those 33 differed by a median 3% of the mean reaction energy (0.04 eV), and four by over 10%. On the same structures and one k-point, VASP differed from our DFT code by a mean 0.7% in both 173 reaction energies (0.01 eV) and 100 removal energies (0.03 eV).", "lowest_structure_in_r²SCAN+rVV10": "The added atoms lie on the surface, and break none of its back bonds.", "reaction_energies_eV (negative is downhill)": [{"reaction": "NH₂(surface) + HBr(g) → Br(surface) + NH₃(g)", "mean_from_the_starting_surface": {"r²SCAN+rVV10": -0.44, "RPBE": -0.42, "rev-vdW-DF2": -0.41, "HSE06": -0.39}, "methods_on_its_sign": "they agree", "mean_from_1_to_3_in_the_cell": {"r²SCAN+rVV10": -0.45, "RPBE": -0.42, "rev-vdW-DF2": -0.42, "HSE06": -0.4}}, {"reaction": "NH₂(surface) + 1/2 Br₂(g) → Br(surface) + 1/2 N₂(g) + H₂(g)", "mean_from_the_starting_surface": {"r²SCAN+rVV10": 0.03, "RPBE": -0.09, "rev-vdW-DF2": -0.01, "HSE06": 0.18}, "methods_on_its_sign": "they disagree"}], "the_modified_layer": {"about": "All in r²SCAN+rVV10, as means over each group. For the surface's own atoms, two numbers are the values before and after the modification. Bonds are judged by distance. A back bond joins two of the starting surface's atoms, other than H and terminal groups, and counts as broken once it's 25% longer or another atom has gone into it. ICOHP (more negative for a stronger covalent bond, and not a bond energy) and the bond order ICOBI come from our DFT code's own, still provisional projection, and compare only between bonds of the same elements. Bader's charges are left out where their basins are in doubt. Löwdin's depend on the projection, and show only trends.", "added_atoms": [{"atoms": "3 Br, bonded to 1 Si", "height_over_those_Å": 2.02, "Bader_charge_e": -0.75, "Löwdin_charge_e": -0.28, "Br–Si": {"length_Å": 2.286, "ICOHP_eV": -5.99, "ICOBI": 0.78}}], "lowest_and_highest_added_atom_over_the_starting_top_Å": [-0.28, -0.28], "mean_distance_to_the_nearest_like_added_atom_Å": {"Br": 4.69}, "the_surface's_atoms": [{"atoms": "3 Si, bonded to 1 Br of the added atoms", "rise_Å": -0.04, "Bader_charge_e": [3.22, 3.12], "change_of_Löwdin_charge_e": -0.13, "back_bonds_an_atom": {"before": 3.0, "kept": 3.0}, "kept_back_bonds": {"to": "N", "length_Å": [1.723, 1.708], "ICOHP_eV": [-8.21, -8.29], "ICOBI": [0.793, 0.83]}}], "broken_back_bonds_in_the_cell": 0}, "levels_eV": {"about": "The edges are the highest filled and lowest empty levels on the mesh, from the vacuum over the top face. The whole slab's are often states of its untreated back, so the upper half's take only levels with a third or more of their weight above about the starting slab's middle, and can jump by 1 eV or more as a level crosses that share. They are a thin slab's, which may be surface states, and aren't the bulk's ionisation energy or electron affinity.", "edges": {"r²SCAN+rVV10": {"before": {"whole_slab": [-4.25, -0.52], "upper_half": [-4.41, -0.52]}, "after": {"whole_slab": [-5.19, -0.75], "upper_half": [-5.26, -0.75]}}, "HSE06": {"before": {"whole_slab": [-4.84, -0.63], "upper_half": [-5.01, -0.63]}, "after": {"whole_slab": [-5.79, -0.81], "upper_half": [-5.87, -0.81]}}}, "rise_of_the_vacuum_level_over_the_held_atoms'_potential": {"r²SCAN+rVV10": 0.95, "RPBE": 0.92, "rev-vdW-DF2": 0.91, "HSE06": 0.96}}, "other_structures": {"others_that_r²SCAN+rVV10_relaxed_to_within_0.01_to_0.2_eV_a_cell": 4, "some_with_other_sites_or_bonds (which needn't be the next lowest)": [{"r²SCAN+rVV10_energy_above_this_one_eV_a_cell": 1.12, "added_atoms": "3 Br bonded to 1 Si. Broken bonds of the surface's own: 1. New ones: 1."}]}, "structure": {"about": "Relaxed in r²SCAN+rVV10, in Cartesian Å, and without its 81 deepest atoms.", "cell": [[13.158, 0.0, 0.0], [-6.579, 11.395, 0.0], [0.0, 0.0, 29.0]], "added": ["Br 2.02 8.92 11.01", "Br 4.42 4.89 11.01", "Br 6.71 8.98 11.01"], "others": ["H 10.42 0.76 11.27", "H 8.61 5.79 11.27", "H 0.71 4.84 11.27", "H -2.79 8.49 11.26", "H 2.17 1.97 11.26", "H 7.21 0.93 11.26", "H 6.12 2.05 10.67", "H 1.74 0.47 10.67", "H -1.28 8.87 10.66", "H -0.44 5.86 10.63", "H 8.31 4.29 10.63", "H 11.87 1.26 10.62", "N 8.68 5.21 10.45", "N 0.17 5.07 10.44", "N 10.89 1.11 10.44", "N 2.10 1.39 10.44", "N -2.25 8.72 10.43", "N 6.73 1.28 10.43", "H 4.55 9.54 9.77", "H 2.63 6.76 9.77", "H 5.99 6.49 9.77", "H -2.36 5.63 9.65", "H 9.47 2.73 9.65", "H -0.52 3.04 9.65", "H 4.19 1.82 9.65", "H -3.67 10.31 9.65", "H -0.51 10.66 9.64", "N -4.36 7.59 9.13", "N 2.17 3.78 9.13", "N 8.77 0.03 9.13", "Si -2.65 7.82 9.02", "Si 1.52 2.18 9.02", "Si 7.71 1.39 9.02", "Si 8.13 6.00 9.02", "Si 10.48 0.25 9.02", "Si 1.13 5.15 9.02", "Si 3.86 3.99 8.98", "Si 1.53 9.86 8.98", "Si 7.77 8.94 8.98", "N -0.16 10.01 8.94", "N 8.73 2.75 8.94", "N -0.17 2.39 8.94", "N -4.41 10.32 8.94", "N 4.57 2.45 8.94", "N -1.98 6.25 8.94", "N 6.45 6.21 8.91", "N 4.55 10.07 8.91", "N 2.16 6.51 8.91", "N 4.39 0.00 7.65", "N -2.19 3.80 7.65", "N 4.39 7.60 7.64", "N 6.79 9.00 7.57", "N 1.96 8.98 7.57", "N 4.40 4.81 7.57", "Si 5.07 9.19 7.56", "Si 2.67 7.39 7.56", "Si 5.42 6.21 7.56", "Si 9.25 3.61 7.56", "Si -1.50 5.38 7.55", "Si -3.91 11.20 7.55", "Si -1.16 10.00 7.55", "Si -1.17 2.41 7.55", "Si 5.08 1.59 7.55", "N 1.95 1.37 7.55", "N -2.16 8.60 7.55", "N 6.79 1.43 7.55", "N 8.56 5.18 7.55", "N 10.97 1.02 7.55", "N 0.21 5.19 7.54"]}, "run_times": ["r²SCAN+rVV10 relaxation of the starting surface in our DFT code, with other functionals' single points (159 atoms): 418 s on 16 vCPUs (AMD EPYC).", "r²SCAN+rVV10 relaxations of a gas in our DFT code, with other functionals' single points, 5 runs (2 to 4 atoms): 29 to 321 s each on 8 vCPUs (AMD EPYC).", "relaxations with the treatment undone, on the learned potential PET-MAD-S (1.6): 517 s on 16 vCPUs (AMD EPYC).", "HSE06 single points in our DFT code, from r²SCAN+rVV10's states (159 atoms): 39 s on one H100.", "basin hopping on the learned potentials PET-MAD-XS and PET-MAD-S (1.6), 2 runs (153 atoms): 2,221 to 2,275 s each on 16 vCPUs (AMD EPYC, Intel Xeon).", "r²SCAN+rVV10 relaxations of a coverage's candidates in our DFT code, with other functionals' single points (153 atoms): 1,767 s on 16 vCPUs (AMD EPYC).", "relaxations with a learned potential, and not DFT (153 atoms): 2 s on one shared H100.", "a look for atoms to remove, on the learned potential PET-MAD-S (1.6): 2 s on 16 vCPUs (Intel Xeon).", "HSE06 single points in our DFT code, from r²SCAN+rVV10's states (153 atoms): 35 s on one H200."]}